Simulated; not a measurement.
{"formula": "LiNbO2", "space_group": "R3m", "property": "piezoelectric response", "method": {"name": "r²SCAN, from the Berry phases and stresses of strained cells, the Born charges and the vibrations at Γ, at 0 K", "program": "dft", "known_error": "In our tests of r²SCAN on three crystals like wurtzite, d₃₃ was 2 to 20% from the measured one, and a soft crystal's coefficients, or those whose electrons' and atoms' parts largely cancel, can be much further off."}, "notes": ["The coefficients are the independent ones of one domain, in Voigt's notation, with x along a and y in the plane of a and b. e is for a held strain, and d for a free crystal. Both change sign in the inverted crystal.", "The remaining notes are on the crystal's structure and ground state.", "The gap in r²SCAN is typically 20 to 30% too narrow, by our tests."], "structure": {"cell": {"a": 2.896, "c": 15.904}, "sites": [["Li", "3a", 0, 0, 0], ["Nb", "3a", 0, 0, 0.1717], ["O", "3a", 0, 0, 0.4216], ["O", "3a", 0, 0, 0.5889]], "relaxed_in": "r²SCAN", "starting_structure": "a calculated one from the Alexandria database"}, "values": {"largest_longitudinal_e_C_per_m2": 0.97, "largest_longitudinal_d_pC_per_N": 14.3, "largest_shear_d_pC_per_N": 33.3, "size_of_hydrostatic_d_pC_per_N": 0.8, "largest_longitudinal_g_mV_m_per_N": 96.7, "largest_thickness_coupling_k2_percent": 2.7, "largest_shear_thickness_coupling_k2_percent": 15.7, "largest_clamped_film_e31f_C_per_m2": 1.51, "largest_harvesting_figure_GPa": 14.2, "e_C_per_m2": {"e15": -0.87, "e22": -0.35, "e31": -0.26, "e33": 0.03}, "d_pC_per_N": {"d15": -32.8, "d22": -2.7, "d31": -0.5, "d33": 0.2}, "elastic_constants_GPa": {"C11": 450, "C12": 114, "C13": 31.0, "C33": 276, "C44": 29.4, "C14": 17.4}}, "ground_state": {"method": "r²SCAN", "program": "dft", "energy_above_hull_meV_per_atom": 26, "magnetic_order": "none"}, "notes_on_the_results": {"notes": ["The longitudinal e is largest in size along (x, y, z) = (0.00, 0.86, 0.50), at −0.97 C/m². Of that, −0.22 comes from the electrons with the atoms held, and −0.75 from the atoms' shifts, which follow the vibration at 190 cm⁻¹ (93% Li, by kinetic energy).", "A plate's most nearly longitudinal thickness vibration has a coupling k² of up to 2.7%, with the plate's normal along (x, y, z) = (0.00, 0.67, 0.75). Along it, the static permittivity with the cell held is 12.6, and the stiffness against stretching is 203 GPa. A shear thickness vibration's k² is up to 15.7%, with the normal along a. Its motion is along (x, y, z) = (0.00, −0.11, 0.99), with an e of 0.90 C/m² in size and a stiffness at zero field of 27.2 GPa. The static permittivity along that normal is 18.1.", "In a film that its substrate holds in the plane, the transverse coefficient e₃₁,f, which is the charge on its faces for a stretch in the plane, is up to 1.51 C/m² in size, with the film's normal along (x, y, z) = (0.94, 0.00, 0.33). With that normal, e₃₁,f is +1.51 C/m² for a stretch along (x, y, z) = (−0.33, −0.02, 0.94), against +0.11 for one across that. Of the +1.51, 0.00 comes from the electrons with the atoms held, and +1.51 from the atoms' shifts, to which the vibration at 190 cm⁻¹ (93% Li, by kinetic energy) gives +1.55. The harvesting figure e₃₁,f²/ε is up to 14.2 GPa, with the normal along (x, y, z) = (0.93, 0.00, 0.37), where e₃₁,f is 1.50 C/m² in size and the film's relative permittivity is 17.9.", "In size, the largest longitudinal d is 14.3 pC/N, along (x, y, z) = (0.00, 0.84, 0.54). The largest voltage coefficient g of a plate with electrodes on its faces, which is d over the free crystal's permittivity, both along its normal, is 96.7 mV m/N, along (x, y, z) = (0.00, 0.75, 0.66). The largest shear coefficient of any cut is 33.3 pC/N in size, with the field along a, and the shear in a plane that contains the field. The hydrostatic coefficient, which is the polarisation that an equal pressure on all sides gives, is 0.8 pC/N in size. For a field along the polar axis, in whichever sense gives the larger result, the least of the three principal strain coefficients is −0.2 pC/N. That is no further from zero than its error of 0.8 pC/N, so its sign isn't settled.", "The remaining notes are on the crystal's structure and ground state.", "The crystal lies 26 meV per atom above another structure of this formula, a measured one (COD 1008671) in space group P6_3/mmc."]}, "run_times": {"this_property": ["r²SCAN DFPT Γ-point phonons, permittivity and Born charges with their ground state (4 atoms, 400 k-points, further k-points of its own for the field's response): 21 s on 4 vCPUs (AMD EPYC).", "r²SCAN single point with Berry-phase polarisation, 5 runs (4 atoms, 12×12×12 k-mesh): 8 to 17 s each on 4 vCPUs (AMD EPYC), summing to 76 s.", "Together these used 6.5 vCPU-minutes."]}}